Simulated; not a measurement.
{"formula": "MgGa2O4", "space_group": "Fd-3m", "property": "surface energy and band edges", "of": {"face": "(3 3 1)", "terminations": ["Mg, with half a plane of O at 0.13 Å and 2 O at 0.26 Å beneath it as cut", "half a plane of O, with Ga at 0.33 Å, Mg at 0.57 Å, 2 O at 0.68 Å and 2 O at 0.83 Å beneath it as cut"]}, "method": {"name": "r²SCAN on a slab", "program": "dft"}, "notes": ["The cut isn't flat, but goes round some atoms.", "The cut breaks 15.8 Ga–O (2.00 Å) and 4.0 Mg–O (1.97 Å) bonds per nm², for the two new faces together.", "The slab's two sides differ, so its energy and stress are their means, and any pair of numbers is in the order of the terminations.", "The slab is bare and stoichiometric. A learned potential (PET-OMat) chose its cut.", "The remaining notes are on the crystal's structure and ground state.", "The gap in r²SCAN is typically 20 to 30% too narrow, by our tests."], "caution": "Some of these results are doubtful; see the notes after them.", "values": {"mean_surface_energy_J_per_m2": null, "ionisation_energy_eV": null, "electron_affinity_eV": null}, "structure": {"origin_choice": 2, "cell": {"a": 8.339}, "sites": [["Mg", "8a", 0.125, 0.125, 0.125], ["Ga", "16d", 0.5, 0.5, 0.5], ["O", "32e", 0.2613, 0.2613, 0.2613]], "relaxed_in": "r²SCAN", "starting_structure": "a calculated one from the Open Quantum Materials Database", "slab": {"atoms": 126, "thickness_A": 17.2, "surface_cell": {"a": 5.9, "b": 13.19, "gamma": 77.1}}}, "ground_state": {"method": "r²SCAN", "program": "dft", "energy_above_hull_meV_per_atom": 20, "magnetic_order": "none"}, "notes_on_the_results": {"notes": ["As cut, the slab has an electric field inside, from a polar cut or from charge that passes between its sides, and it wasn't relaxed. Another termination of this face needn't have one. Such a field tilts a slab's levels, and makes its energy depend on its thickness. So its figures are unreliable, and none is given as a value.", "The remaining notes are on the crystal's structure and ground state.", "The crystal lies 20 meV per atom above another structure of this formula, one from OQMD in space group P4_122."], "on_the_method": {"known_error": "None applies, since it gives no value."}}, "run_times": {"this_property": ["The learned potential PET-OMat, first guess at the structure, which DFT may not use (14 atoms): 9 s on 4 vCPUs (AMD EPYC).", "The learned potential PET-OMat, screening and relaxations of candidate slabs, 4 runs (at most 128 atoms): from 64 s (1 face) to 4.8 min (8 faces) on 16 vCPUs, summing to 12 min.", "r²SCAN single point, 16 runs: from 15 s (56 atoms, 12 k-points, cell with vacuum) to 7.0 min (126 atoms, 50 k-points, cell with vacuum) on 16 vCPUs, summing to 28 min.", "r²SCAN single point, 7 runs: from 13 s (14 atoms, 104 k-points) to 3.2 min (14 atoms, 1,560 k-points) on 4 vCPUs (Intel Xeon), summing to 5.5 min.", "r²SCAN relaxation in a fixed cell, 6 runs (cell with vacuum): from 31 s (56 atoms, 6 k-points, 5 steps) to 62 s (84 atoms, 6 k-points, 5 steps) on 16 vCPUs, summing to 4.9 min.", "r²SCAN single point with band energies, 3 runs (cell with vacuum): from 1.9 min (84 atoms, 12 k-points, bands at 22 k-points) to 6.2 min (140 atoms, 8 k-points, bands at 22 k-points) on 16 vCPUs (Intel Xeon), summing to 11 min.", "r²SCAN single point with band energies (14 atoms, 4×4×4 k-mesh, bands at 1 k-point): 9 s on 4 vCPUs (Intel Xeon).", "HSE06 single point with band energies (14 atoms, 4×4×4 k-mesh, bands at 2 k-points): 13 s on 16 vCPUs (AMD EPYC).", "HSE06 single point, 3 runs (cell with vacuum): from 60 s (56 atoms, 6 k-points) to 5.0 min (112 atoms, 4 k-points) on 16 vCPUs, summing to 9.5 min.", "Together these used 18 vCPU-hours.", "These runs were for 5 cuts of its faces together."]}}